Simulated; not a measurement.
{"step": "SiHN(C(CH3)(NCH3))(CH3)* → Me-amd* + SiH*", "abbreviations": {"Me-amd": "N,N'-dimethylacetamidinate, C4H9N2"}, "face": "MnP-type RhSi(011)", "about": "Part of a network of reactions for the thermal atomic layer deposition of RhSi on itself. The slab was cut from the crystal at rev-vdW-DF2's lattice (a = 5.570, b = 3.107, c = 6.393 Å), and is 7.0 Å thick, with its lowest 50% of atoms held and Si outermost. In rev-vdW-DF2 it had the lowest surface energy of 38 endings of 9 low-index faces that aren't polar, each in its smallest cell, at chemical potentials midway between those of the film's equilibria with its two neighbouring solids. In rev-vdW-DF2's tests of this slab with Cl, CO and an adatom, a finer k-mesh than the energies' moved an energy of adsorption by up to 0.02 eV (1.2%), and more held layers by 0.05 eV (3.8%), where the percentages are of those energies' mean size. The film is taken to be this form of the crystal, though it may grow in another, or be amorphous.", "method": "Plane-wave PAW DFT in our DFT code. rev-vdW-DF2 made the structures and vibrations, from starts that learned potentials proposed, and r²SCAN+rVV10, optB88-vdW and RPBE are single points on those structures. optB88-vdW is close kin to rev-vdW-DF2, so their agreement shows little, and RPBE has no dispersion, so it binds large fragments too weakly. A star marks what is adsorbed. Each fragment is alone in its cell on a clean face, where a film that grows is crowded and rough. Energies are electronic, with no zero-point energy unless they say so. The slab is Rh48Si48, with its lowest 48 atoms held, in a cell of 1.58 nm² by 25 Å, with a dipole correction. Its k-mesh is 2×2 shifted for structures and 2×2 shifted for energies, which are extrapolated from a Gaussian smearing of 0.2 eV. Each energy had a search for lower electronic states. rev-vdW-DF2's also tested for a magnet, and the other methods have spin only where it found one. Wavenumbers are with the slab held still, so by the reduced mass the stretch of a bond to one of its atoms is too low, by up to about half where that atom is much the lighter. Reactants and products are each at their lowest found, and apart, from runs that aren't among those timed here. Atoms count as bonded within 1.22 times the sum of their covalent radii plus 0.1 Å, and hollows of different stacking aren't told apart.", "search": "The learned potential PET-MAD began 18 scans and 40 guesses with the bonds half made, and refined the lowest, which it also tried at 24 other places. Another learned potential climbed from 32 copies of the lowest tops. DFT tried 3 of the lowest paths, and a lower one may exist. Moves between sites and conformers are taken to be faster than the step. One calculator jumped between all these structures, which is the likely cause of any warning on its trajectory's energy.", "known_errors": ["Against 15 barriers of small molecules on Ru, Rh, Ir and NiAl, derived from measurements (three are those of functionals that match molecular beams, one of them RPBE), the mean absolute error was 0.41 eV (46% of the mean size) in rev-vdW-DF2, 0.50 (55%) in r²SCAN+rVV10, 0.35 (39%) in optB88-vdW and 0.16 (18%) in RPBE. On average rev-vdW-DF2 put the 7 from the gas 0.56 eV (77%) too low, the 5 splittings on the surface 0.29 eV (31%) too low and the 3 recombinations 0.28 eV (22%) too high. In rev-vdW-DF2, 29 differences between them of over 0.2 eV (0.87 on average) were 58% off, and 86% had the right sign. So rev-vdW-DF2 missed our pass mark (0.2 eV and 25%, with differences under 50% off and 85% right in sign). RPBE met it. Trends between faces are barely tested. No measured case had a halogen, a precursor or a large ligand, or was on Mo or a silicide.", "A random 162 steps were searched again on PET-MAD alone, about three times as hard and from another seed. In rev-vdW-DF2 its top was over 0.1 eV lower (about 14% of a typical barrier) in 24, and that much higher in 11. Only 10 of the lower ones were converged saddles that lead to the products, and those were at most 0.5 eV lower.", "As a test of the program alone, VASP made r²SCAN+rVV10 single points on the same structures for 1099 steps of smaller fragments without spin. Its barriers differed from our DFT code's by a mean 0.004 eV (0.6% of their mean size), and by at most 0.03."], "outcome": "The top is a saddle that was converged on DFT's forces, with a negative curvature along its mode. DFT relaxations from its two sides gave the structures before and after it. Those could stop at 0.05 eV/Å, so either may be a shelf and no true minimum.", "top_above_the_reactants_eV": {"rev-vdW-DF2": 0.72, "r²SCAN+rVV10": 0.82, "optB88-vdW": 0.78, "RPBE": 0.72, "range": "0.10 eV, 13% of their mean size (0.10 eV without RPBE)"}, "reaction_energy_eV": {"rev-vdW-DF2": 0.37, "r²SCAN+rVV10": 0.42, "optB88-vdW": 0.36, "RPBE": 0.12, "range": "0.30 eV, 94% of their mean size (0.06 eV without RPBE)", "signs": "agree"}, "rates": {"about": "By transition-state theory, at kT/h over the highest in free energy of the top and the two sides, with no tunnelling, diffusion or count of equivalent paths. Where two fragments meet, a constant is per site, and is to be multiplied by both coverages. The adsorbate's atoms vibrate harmonically on a rigid slab, with imaginary modes and those under 50 cm⁻¹ raised to that, which understates the entropy of what is loosely bound.", "°C": [200, 300, 400], "forward": {"rev-vdW-DF2_zero_point_change_to_the_top_eV": -0.04, "rev-vdW-DF2_prefactor_over_the_top_at_300_°C_per_s": "1.7e+12", "log10_rate_constant_per_s": {"rev-vdW-DF2": [5.0, 6.3, 7.2], "r²SCAN+rVV10": [3.9, 5.4, 6.4], "optB88-vdW": [4.4, 5.8, 6.8], "RPBE": [5.0, 6.3, 7.2], "range": [1.1, 0.9, 0.8], "range_without_RPBE": [1.1, 0.9, 0.8]}}, "backward": {"rev-vdW-DF2_zero_point_change_to_the_top_eV": 0.0, "rev-vdW-DF2_prefactor_over_the_top_at_300_°C_per_s": "1.0e+12", "log10_rate_constant_per_s": {"rev-vdW-DF2": [8.2, 8.9, 9.3], "r²SCAN+rVV10": [7.7, 8.4, 9.0], "optB88-vdW": [7.5, 8.3, 8.8], "RPBE": [5.6, 6.7, 7.5], "range": [2.6, 2.2, 1.8], "range_without_RPBE": [0.7, 0.6, 0.5]}}}, "in_rev-vdW-DF2": {"apart": {"SiHN(C(CH3)(NCH3))(CH3)*": "N to 1 Si; Si to 2 Rh", "Me-amd*": "N to 1 Si (×2)", "SiH*": "Si to 4 Rh and 2 Si"}, "along_the_path": {"before": {"eV_against_the_top_on_the_structures_mesh": -0.21, "parting_N11–Si16_Å": 1.88, "bonded": "N to 1 Si; Si to 2 Rh and 2 Si"}, "top": {"eV_against_the_top_on_the_structures_mesh": 0.0, "parting_N11–Si16_Å": 2.11, "bonded": "N to 1 Si (×2); Si to 2 Rh and 2 Si"}, "after": {"eV_against_the_top_on_the_structures_mesh": -0.47, "parting_N11–Si16_Å": 3.39, "bonded": "N to 1 Si (×2); Si to 3 Rh and 2 Si"}}, "at_the_top": {"bonds_to_the_slab_Å": {"N5–Si(s)": [1.88], "N11–Si(s)": [2.1], "Si16–Rh(s)": [2.31, 2.39], "Si16–Si(s)": [2.63, 2.78]}, "own_bonds_Å": {"C1–N5": 1.48, "N5–C6": 1.34, "C6–C7": 1.5, "C6–N11": 1.39, "N11–C12": 1.49, "N11–Si16": 2.11, "Si16–H17": 1.51}, "bader_charge_e": -0.08, "bader_charges_e": {"C1": 0.3, "N5": -1.34, "C6": 0.92, "C7": 0.02, "N11": -1.33, "C12": 0.28, "Si16": 1.41}, "work_function_eV": {"clean": 4.84, "with_it": 3.61}, "d_band_centre_of_the_bonded_atoms_when_clean_eV": -2.06, "largest_move_of_a_slab_atom_Å": 0.24, "wavenumbers_cm-1": "16 45 84 112 129 161 212 232 239 248 285 293 327 352 376 454 459 506 560 598 690 794 933 996 1011 1084 1093 1096 1109 1139 1268 1352 1360 1405 1411 1420 1436 1442 1450 1463 1469 2037 2930 2935 2947 2993 3011 3017 3022 3032 3069", "structure_Å": "C1 0.00 0.00 2.86; H2 0.07 -0.93 2.28; H3 -1.07 0.18 3.07; H4 0.55 -0.14 3.80; N5 0.59 1.08 2.05; C6 0.98 2.20 2.68; C7 0.51 2.42 4.10; H8 1.26 2.09 4.83; H9 0.31 3.48 4.28; H10 -0.41 1.87 4.30; N11 1.77 3.17 2.10; C12 2.23 4.25 3.01; H13 2.69 3.84 3.92; H14 1.41 4.94 3.27; H15 2.99 4.83 2.46; Si16 3.44 2.43 1.04; H17 4.04 1.81 2.28; Si(s) 0.40 0.77 0.21; Si(s) 1.52 4.00 0.18; Si(s) 4.61 2.21 -1.47; Rh(s) 2.29 1.81 -0.87; Rh(s) 3.91 4.28 -0.39"}}, "doubts": ["Some of these results are doubtful; see the notes after them."], "notes_on_the_results": {"doubts": ["On a rigid slab the saddle has no imaginary mode, so its lowest one is left out of the rates."]}, "run_times": ["a search for a fragment's poses with the learned potential PET-MAD (113 atoms): 1,210 s on 16 vCPUs (AMD EPYC).", "a search for a step's saddles with the learned potential PET-MAD (113 atoms): 1,578 s on 16 vCPUs (AMD EPYC).", "rev-vdW-DF2 search for a saddle and its ends in our DFT code, with the learned potential PET-MAD choosing the steps, 2 runs (113 atoms): 440 to 1,159 s each on 16 vCPUs (AMD EPYC, Intel Xeon).", "rev-vdW-DF2 relaxation of a slab in our DFT code (96 atoms): 34 s on 16 vCPUs (AMD EPYC).", "rev-vdW-DF2 single point on a slab in our DFT code, with a search for lower electronic states, 3 runs (96 to 113 atoms): 30 to 233 s each on 16 vCPUs (AMD EPYC).", "r²SCAN+rVV10 single point on a slab in our DFT code, with a search for lower electronic states, 2 runs (96 to 113 atoms): 138 to 403 s each on 16 vCPUs (AMD EPYC, Intel Xeon).", "optB88-vdW single point on a slab in our DFT code, with a search for lower electronic states, 2 runs (96 to 113 atoms): 26 to 37 s each on 16 vCPUs (AMD EPYC).", "RPBE single point on a slab in our DFT code, with a search for lower electronic states, 2 runs (96 to 113 atoms): 19 to 40 s each on 16 vCPUs (AMD EPYC).", "searches for saddles and their ends with a learned potential, and not DFT (113 atoms): 28 s on one shared H100.", "rev-vdW-DF2 force constants of an adsorbate by finite differences in our DFT code, 3 runs (113 atoms): 806 to 2,143 s each on 16 vCPUs (AMD EPYC, Intel Xeon)."]}